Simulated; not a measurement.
{"formula": "Nb2Fe5AlB2", "space_group": "P4/mbm", "property": "a calculation that gave no result", "of": {"calculation": "small strains"}, "method": {"name": "small strains, for the crystal as relaxed in r²SCAN", "program": "The DFT code for the ground state"}, "notes": ["The remaining notes are on the crystal's structure and ground state.", "r²SCAN puts the magnetic metals Cr, Fe and Co too low in energy beside many of their compounds, so one that has been made can seem unstable, most of all where that element is among its competing phases."], "caution": "The crystal's structure or ground state is in some doubt; see the notes after the results.", "structure": {"cell": {"a": 8.634, "c": 2.907}, "sites": [["Nb", "4g", 0.177, 0.677, 0], ["Fe", "2c", 0, 0.5, 0.5], ["Fe", "8j", 0.0684, 0.22, 0.5], ["Al", "2a", 0, 0, 0], ["B", "4g", 0.3785, 0.8785, 0]], "relaxed_in": "r²SCAN", "starting_structure": "a calculated one from the Alexandria database"}, "ground_state": {"method": "r²SCAN", "program": "dft", "energy_above_hull_meV_per_atom": 181, "magnetic_order": "ferromagnetic"}, "notes_on_the_results": {"notes": ["A strained cell's electrons did not reach self-consistency.", "The remaining notes are on the crystal's structure and ground state.", "DFT often gives a metal weak moments that the real one lacks, so this one's may not be real.", "In its magnetic order, a distortion shifts atoms by up to 0.03 Å, which is averaged out in the structure that is given."]}, "run_times": {"this_calculation": ["r²SCAN relaxation in a fixed cell for the elastic constants, with its SCF unconverged, 4 runs (40 atoms, 539 k-points, spin-polarised): 27 to 62 min each on 32 vCPUs (Intel Xeon), summing to 3.1 h."]}}